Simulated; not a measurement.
{"material": "LaRh₂ on 4H-SiC(0001)", "family": "contacts to silicon carbide", "design": {"semiconductor": "4H-SiC", "face": "(0001)", "contact": "LaRh2"}, "name": "LaRh₂ on 4H-SiC(0001)", "semiconductor": "4H-SiC", "semiconductor_face": "(0001)", "contact": "LaRh2", "contact_structure": "relaxed from COD 1539384", "contact_space_group": "Fd-3m", "spin": "none, so any magnetic order is left out", "terminating_element": null, "segregated_element": null, "method": "Periodic cells of alternating semiconductor and contact, each with two interfaces and its own orientation of the contact, which takes the strain. The learned potential PET-MAD chose each cell's endings and arrangement. Our DFT code then relaxed all but the semiconductor's middle in r²SCAN (PAW, 480 eV). A barrier joins r²SCAN's Fermi level to the bulk's HSE06 band edges through the electrostatic potential in that middle, with spin–orbit coupling in the valence edge. It is the named face's, and the interface energy is the mean of that face's and the opposite one's. The interface energy is against the bulk semiconductor and the strained contact, whose strain energy is the learned potential's, at the chemical potentials given, which are in the middle of any range that is left free, and against the pure element for any added atoms. That with no reservoir has each cell at the potentials that favour it least, of those that the two crystals allow. A relaxation has settled once its forces are under 0.12 eV/Å and the next step promises under 0.03 eV, or once they are under 0.35 eV/Å and two steps have gained under 0.03 eV.", "check_against_measurements": {"summary": "This method failed its comparison with measurements on such contacts. Against 8 published barriers of cleanly laid or reacted contacts on bare 6H-SiC, it was 0.39 eV off (root mean square), and 0.18 eV too high on average. Seven more, on oxygen-covered 3C-SiC, were 0.71 eV too low. Over all 15, the difference between two contacts was 0.51 eV off, which is worse than the 0.41 eV of predicting none, and had the right sign in only 12 of 23 pairs that differ by 0.2 eV or more. Most compounds, and interface energies, are unchecked. The calculated gaps are 0.11 to 0.14 eV under the measured ones in Hara's thesis (Kyoto University). So these values are this method's, and aren't known to be a real contact's.", "properties": {}}, "notes": ["with one cell, the barrier is that of the arrangement found, and another search could give a different one", "on this polar face the barrier is rough, as the potential's slope in the semiconductor's middle is followed in a straight line to the face", "every interface is clean and at 0 K; the search lets the outer 3 to 4 Å of each crystal mix, which for a reactive metal can take up most or all of the contact, as that may be only 11 Å thick", "the search is short and can miss the lowest arrangement, and the barriers have no image lowering or band bending", "the k-mesh is shifted to leave out the zone's centre, so states at a band's very edge aren't sampled; a negative barrier means that the Fermi level lies in the band, and its size is rough", "VASP supplied the band edges' small steps from the k-mesh to the true extrema, and the spin–orbit shift", "the search could add or remove outer atoms, so the element that meets the contact needn't be the one that usually ends this face"], "electron_barrier_eV": 1.63, "hole_barrier_eV": 1.51, "hse06_band_gap_eV": 3.14, "interface_energy_J_per_m2": 0.87, "interface_energy_with_no_reservoir_J_per_m2": 1.87, "values_are": "means over the cells", "cells_without_a_result": 0, "barrier_standard_error_eV": 0.27, "barrier_standard_error_is": "from the 0.27 eV by which such a contact's cells usually scatter", "chemical_potentials_against_the_elements_eV": {"Si": -0.36, "C": -0.36, "La": -1.1, "Rh": -0.55}, "cells": [{"contact_face": "(111)", "contact_strains_percent": [-1.5, -1.5], "area_angstrom2": 24.6, "formula": "C27La6Rh15Si31", "electron_barrier_eV": 1.63, "hole_barrier_eV": 1.51, "interface_energy_J_per_m2": 0.87, "rough_electron_barrier_at_the_opposite_face_eV": 1.3, "k_mesh": [6, 6, 1], "largest_force_eV_per_angstrom": 0.088, "relaxation_settled": true, "thickest_mixed_layer_angstrom": 0.8, "contact_atoms": 21, "contact_atoms_over_3.6_angstrom_from_the_semiconductors": 11, "structure_from_the_learned_potential": {"lattice_angstrom": [[0.0, 5.327, 0.0], [-4.614, -2.664, 0.0], [-0.484, 1.59, 40.329]], "species": ["La", "Rh", "La", "Rh", "Rh", "Rh", "Si", "Si", "Si", "C", "C", "C", "Si", "Si", "Si", "C", "C", "C", "Si", "Si", "Si", "C", "C", "C", "Si", "Si", "Si", "C", "C", "C", "Si", "Si", "Si", "C", "C", "C", "Si", "Si", "Si", "C", "C", "C", "Si", "Si", "Si", "C", "C", "C", "Si", "Si", "Si", "C", "C", "C", "Si", "Si", "Si", "C", "C", "C", "Si", "Si", "Si", "Rh", "Rh", "Rh", "Si", "La", "Rh", "La", "Rh", "Rh", "Rh", "La", "Rh", "La", "Rh", "Rh", "Rh"], "cartesian_positions_angstrom": [[-0.003, 3.546, -16.682], [-3.078, 3.545, -16.072], [-1.54, 0.883, -15.474], [-4.214, -0.689, -13.751], [-3.451, 2.014, -13.749], [-1.56, 3.987, -13.754], [-2.787, 0.191, -12.254], [-1.514, 2.312, -12.256], [-0.317, 0.149, -12.256], [-3.07, 0.002, -10.389], [-0.009, -0.0, -10.39], [-1.538, 2.652, -10.39], [-3.082, 1.777, -9.765], [-4.609, -0.888, -9.766], [-1.54, 4.43, -9.766], [-3.08, 1.775, -7.878], [-4.61, -0.89, -7.879], [-1.539, 4.432, -7.88], [-1.538, 0.884, -7.247], [-3.075, 3.549, -7.238], [-4.614, 0.885, -7.24], [-1.539, 0.888, -5.354], [-3.076, -1.776, -5.349], [-4.614, 0.888, -5.35], [-4.615, -0.888, -4.723], [-1.538, 4.44, -4.724], [-3.076, 1.775, -4.723], [-4.614, -0.888, -2.836], [-1.538, 4.44, -2.836], [-3.076, 1.776, -2.836], [-3.076, 0.0, -2.205], [0.0, 0.0, -2.205], [-1.538, 2.664, -2.205], [-3.076, 0.0, -0.312], [0.0, 0.0, -0.312], [-1.538, 2.664, -0.312], [-4.614, -0.888, 0.312], [-1.538, 4.44, 0.312], [-3.076, 1.776, 0.312], [-4.614, -0.888, 2.199], [-1.538, 4.44, 2.199], [-3.076, 1.776, 2.199], [-1.538, 0.888, 2.83], [-3.076, -1.776, 2.83], [-4.614, 0.888, 2.83], [-1.537, 0.887, 4.726], [-3.075, -1.774, 4.726], [-4.613, 0.89, 4.726], [-4.614, -0.886, 5.348], [-1.537, 4.439, 5.356], [-3.075, 1.778, 5.349], [-3.077, 1.781, 7.236], [-4.613, -0.884, 7.235], [-1.536, 4.439, 7.25], [-3.082, 0.01, 7.869], [-4.607, 2.674, 7.874], [-1.538, 2.652, 7.878], [-1.534, 2.625, 9.763], [-3.082, 0.012, 9.763], [-4.611, 2.676, 9.776], [-1.543, 4.443, 10.297], [-3.109, 1.771, 10.477], [-4.58, -0.886, 10.494], [-1.66, 3.076, 12.151], [-3.717, 1.247, 12.79], [-4.267, -1.412, 12.828], [-1.675, -0.061, 13.039], [-2.014, 2.522, 14.799], [-0.521, -0.169, 15.206], [-3.582, -0.165, 15.859], [-3.573, 2.47, 17.533], [-1.254, 3.812, 17.536], [-1.256, 1.132, 17.523], [-3.567, -0.194, 19.198], [-2.027, 2.466, 19.762], [-0.492, -0.193, 20.33], [-0.488, 2.47, 22.007], [-2.792, 1.137, 22.011], [-2.795, -1.528, 22.015]]}, "structure_relaxed_in_r2scan": {"lattice_angstrom": [[0.0, 5.327, 0.0], [-4.614, -2.664, 0.0], [-0.48, 1.563, 40.312]], "species": ["La", "Rh", "La", "Rh", "Rh", "Rh", "Si", "Si", "Si", "C", "C", "C", "Si", "Si", "Si", "C", "C", "C", "Si", "Si", "Si", "C", "C", "C", "Si", "Si", "Si", "C", "C", "C", "Si", "Si", "Si", "C", "C", "C", "Si", "Si", "Si", "C", "C", "C", "Si", "Si", "Si", "C", "C", "C", "Si", "Si", "Si", "C", "C", "C", "Si", "Si", "Si", "C", "C", "C", "Si", "Si", "Si", "Rh", "Rh", "Rh", "Si", "La", "Rh", "La", "Rh", "Rh", "Rh", "La", "Rh", "La", "Rh", "Rh", "Rh"], "cartesian_positions_angstrom": [[0.0, 3.556, -16.696], [-3.082, 3.555, -16.078], [-1.541, 0.892, -15.529], [-4.205, -0.696, -13.729], [-3.45, 2.023, -13.729], [-1.568, 3.98, -13.736], [-2.79, 0.198, -12.252], [-1.503, 2.31, -12.253], [-0.323, 0.139, -12.255], [-3.068, 0.004, -10.386], [-0.013, -0.002, -10.388], [-1.536, 2.646, -10.386], [-3.082, 1.775, -9.765], [-4.609, -0.891, -9.765], [-1.54, 4.429, -9.765], [-3.079, 1.775, -7.876], [-4.61, -0.89, -7.876], [-1.539, 4.431, -7.876], [-1.538, 0.884, -7.249], [-3.076, 3.548, -7.241], [-4.614, 0.885, -7.242], [-1.538, 0.887, -5.353], [-3.076, -1.777, -5.348], [-4.614, 0.887, -5.349], [-4.615, -0.889, -4.724], [-1.538, 4.44, -4.724], [-3.075, 1.774, -4.724], [-4.614, -0.888, -2.836], [-1.538, 4.44, -2.836], [-3.076, 1.776, -2.836], [-3.076, 0.0, -2.205], [0.0, 0.0, -2.205], [-1.538, 2.664, -2.205], [-3.076, 0.0, -0.312], [0.0, 0.0, -0.312], [-1.538, 2.664, -0.312], [-4.614, -0.888, 0.312], [-1.538, 4.44, 0.312], [-3.076, 1.776, 0.312], [-4.614, -0.888, 2.199], [-1.538, 4.44, 2.199], [-3.076, 1.776, 2.199], [-1.538, 0.888, 2.83], [-3.076, -1.776, 2.83], [-4.614, 0.888, 2.83], [-1.539, 0.892, 4.725], [-3.076, -1.772, 4.723], [-4.615, 0.892, 4.723], [-4.614, -0.883, 5.35], [-1.539, 4.444, 5.354], [-3.078, 1.781, 5.35], [-3.081, 1.785, 7.235], [-4.613, -0.88, 7.236], [-1.541, 4.447, 7.247], [-3.084, 0.016, 7.877], [-4.612, 2.678, 7.878], [-1.54, 2.66, 7.867], [-1.537, 2.642, 9.753], [-3.085, 0.022, 9.776], [-4.619, 2.682, 9.782], [-1.547, 4.445, 10.318], [-3.105, 1.792, 10.471], [-4.596, -0.873, 10.487], [-1.671, 3.072, 12.191], [-3.719, 1.216, 12.797], [-4.27, -1.42, 12.826], [-1.666, -0.04, 13.019], [-2.015, 2.498, 14.829], [-0.509, -0.212, 15.196], [-3.563, -0.186, 15.861], [-3.558, 2.465, 17.524], [-1.238, 3.797, 17.501], [-1.236, 1.124, 17.487], [-3.543, -0.215, 19.2], [-2.003, 2.437, 19.749], [-0.473, -0.209, 20.286], [-0.472, 2.462, 21.979], [-2.779, 1.114, 21.98], [-2.789, -1.537, 21.968]]}}], "notes_on_the_results": {"notes": ["the search could add or remove atoms at the chemical potentials given, as if from a reservoir, and the interface energy includes what that gained; had the two crystals been their only source, with pure elements left over, the same cells would give 1.87 J/m², or less if those elements reacted in turn"]}, "run_times": ["structure search with the learned potential PET-MAD (79 atoms): 538 s on 16 vCPUs (AMD EPYC).", "r²SCAN relaxation in our DFT code (79 atoms): 66 s on 16 vCPUs (AMD EPYC).", "r²SCAN single point in our DFT code (79 atoms): 177 s on 16 vCPUs (AMD EPYC)."]}